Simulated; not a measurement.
{"formula": "Sr3AlTi2O9", "space_group": "P-3m1", "property": "magnetic moments under pressure", "method": {"name": "r²SCAN, from cells of slightly less and more volume with the shape and atoms relaxed, at 0 K", "program": "dft", "known_error": "In our tests of r²SCAN on three strongly magnetic metals, the net moment's fall with pressure was within 12% of the measured one in two of them, but three times too small in YFe₂, and in 29 crystals whose d ln m/d ln V was 1 or more, another meta-GGA found no magnetic order in half, and typically differed by a factor of two in the rest."}, "notes": ["The remaining notes are on the crystal's structure and ground state.", "r²SCAN can give a metal moments that are too large, or that the real one lacks, and can choose the wrong order."], "caution": "The crystal's structure or ground state is in some doubt; see the notes after the results.", "structure": {"cell": {"a": 5.474, "c": 6.707}, "sites": [["Sr", "1a", 0, 0, 0], ["Sr", "2d", "1/3", "2/3", 0.3319], ["Al", "1b", 0, 0, 0.5], ["Ti", "2d", "1/3", "2/3", 0.8232], ["O", "3e", 0.5, 0, 0], ["O", "6i", 0.1644, 0.8356, 0.6635]], "relaxed_in": "r²SCAN", "starting_structure": "a calculated one from the Alexandria database"}, "values": {"log_moment_slope_with_log_volume": 1.13, "hydrostatic_bulk_modulus_GPa": 180}, "ground_state": {"method": "r²SCAN", "program": "dft", "energy_above_hull_meV_per_atom": 25, "magnetic_order": "ferromagnetic", "kind_of_order_is_decided_in_this_method": false}, "notes_on_the_results": {"notes": ["With 2% less and more volume (steps of 0.02 in ln V), and the shape and atoms relaxed, in the same magnetic order, the pressure changes by +3.75 and −3.44 GPa, which is a bulk modulus of 180 GPa. Each 1% of volume changes a by 0.33% and c by 0.33%.", "The integral of the spin density's size, which is 0.08 μB per atom, changes by −2.48% when squeezed and by +2.02% when stretched, so d ln m/d ln V is 1.13. The net moment changes by −0.017 and +0.012 μB per formula unit.", "The remaining notes are on the crystal's structure and ground state.", "The magnetic order is undecided, since the lowest states are too close to rank with confidence.", "The ground state's Fermi level lies about 0.4 eV below a gap of about 2.7 eV, with 1 hole between them for every 15 atoms. The crystal's carriers and moments are those of holes in its anions' p bands. A functional without exact exchange spreads such holes too far, and so can a hybrid on the same symmetric structure. A real crystal would probably trap them, on single anions or in bonds between two, and not be a magnetic metal."]}, "run_times": {"this_property": ["r²SCAN relaxation in a fixed cell, 5 runs (15 atoms, 486 k-points, spin-polarised): from 18 s (1 step) to 26 s (4 steps) on 16 vCPUs (AMD EPYC), summing to 1.8 min."]}}